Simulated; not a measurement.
{"formula": "AuScGeS3", "space_group": "Cmcm", "property": "spin–orbit splittings at the band edges", "method": {"name": "r²SCAN with spin–orbit coupling", "program": "dft", "known_error": "In our tests on 11 semiconductors with no atom heavier than tellurium, r²SCAN's split-off energies were typically 5% under the measured ones (in Carrier and Wei, arXiv:cond-mat/0403409), while its gaps are usually too narrow, and its spin splittings have had only one test against measurement (Sakano et al., arXiv:1205.3005)."}, "notes": ["The bands, and so the gap, were made self-consistent with spin–orbit coupling, with no atom moved.", "The crystal has an inversion, which with time reversal keeps every level twofold, so no band's spins are split.", "Coordinates of k are in the reciprocal axes of the conventional cell."], "values": {"r²SCAN_gap_without_the_coupling_eV": 0.76, "r²SCAN_gap_with_the_coupling_eV": 0.73, "valence_top_at": "Γ", "conduction_bottom_at": "zone-boundary point k = (0, 1, 0)", "valence_spin_splitting_meV": 0, "valence_spin_splitting_coefficient_α_eV_Å": 0, "conduction_spin_splitting_meV": 0, "conduction_spin_splitting_coefficient_α_eV_Å": 0}, "structure": {"cell": {"a": 3.738, "b": 13.53, "c": 9.896}, "sites": [["Au", "4c", 0, 0.3355, 0.25], ["Sc", "4a", 0, 0, 0], ["Ge", "4c", 0, 0.6799, 0.25], ["S", "4c", 0, 0.0563, 0.25], ["S", "8f", 0, 0.3688, 0.0187]], "relaxed_in": "r²SCAN", "starting_structure": "a calculated one from the Open Quantum Materials Database"}, "ground_state": {"method": "r²SCAN", "program": "dft", "energy_above_hull_meV_per_atom": 96, "magnetic_order": "none"}, "notes_on_the_results": {"notes": ["Without the coupling, neither edge is a threefold level that lies clear of the other bands, so no split-off energy is given.", "The remaining notes are on the crystal's structure and ground state.", "At its size, the gap in r²SCAN is typically 20 to 40% too narrow, by our tests, and can be under half the real one."]}, "run_times": {"this_property": ["r²SCAN+SOC single point with band energies (12 atoms, 81 k-points, with a search for the band edges over many further k-points): 12 s on 16 vCPUs (AMD EPYC)."]}}